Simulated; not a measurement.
{"formula": "Rh3PdGe4", "space_group": "Pm", "property": "relaxed structure and formation energy", "method": {"name": "r²SCAN", "program": "dft", "known_error": "On alloys and other crystals with few anions or none in our tests, it missed measured formation enthalpies by 0.05 eV per atom and volumes by 1.5% on average. Its competing phases and elements may have used any of our builds. Put on one zero, their energies agreed within 0.13 meV per atom in nine of ten, but about one magnetic run in fifty ended in another state."}, "notes": ["A learned potential took the relaxation's first steps, and DFT finished it. No distortion of lower symmetry was looked for, except any that an order of spins or orbitals brings, so the crystal may be unstable against one.", "The hull is built from a list of measured and predicted phases of these elements, in the same method. Most of those were relaxed by a learned potential and then loosely by DFT, which in a few left the potential's cell as it was.", "In our tests the cohesive energies of 22 transition metals missed by 0.4 eV per atom on average, and a compound carries its elements' errors in proportion.", "The states at the Fermi level are averaged over about 0.1 eV.", "A label such as Rh1 counts that element's sites, in the structure's order.", "The formation energy is relative to fcc Rh, fcc Pd (ferromagnetic in r²SCAN, unlike the real metal; the moments lower that metal by about 10 meV per Pd atom) and diamond Ge.", "Our list of phases has no other structure of this formula, so none was compared."], "structure": {"cell": {"a": 5.614, "b": 3.434, "c": 6.375, "beta": 90.32}, "sites": [["Rh", "1a", 0, 0, 0], ["Rh", "1a", 0.5004, 0, 0.0935], ["Rh", "1b", 0.0043, 0.5, 0.5977], ["Pd", "1b", 0.5057, 0.5, 0.4967], ["Ge", "1a", 0.3051, 0, 0.731], ["Ge", "1a", 0.8222, 0, 0.3648], ["Ge", "1b", 0.189, 0.5, 0.2236], ["Ge", "1b", 0.6984, 0.5, 0.8749]], "relaxed_in": "r²SCAN", "before_relaxation": {"source": "a calculated one from the Open Quantum Materials Database", "space_group": "Pm", "cell": {"a": 5.678, "b": 3.438, "c": 6.462, "beta": 90.28}, "sites": [["Rh", "1a", 0, 0, 0], ["Rh", "1a", 0.5003, 0, 0.0949], ["Rh", "1b", 0.0062, 0.5, 0.5989], ["Pd", "1b", 0.5077, 0.5, 0.4972], ["Ge", "1a", 0.3061, 0, 0.7333], ["Ge", "1a", 0.8225, 0, 0.3642], ["Ge", "1b", 0.1918, 0.5, 0.2252], ["Ge", "1b", 0.6993, 0.5, 0.8737]]}}, "values": {"formation_energy_eV_per_atom": -0.545, "energy_above_hull_meV_per_atom": 0, "cohesive_energy_eV_per_atom": 5.04, "band_gap_eV": 0.0, "states_at_fermi_level_per_eV_per_atom": 0.27, "unenhanced_sommerfeld_coefficient_mJ_per_K2_per_mol_of_atoms": 0.63, "density_g_per_cm3": 9.53, "volume_Å3_per_atom": 15.36, "magnetic_order": "none", "dimensions_of_bonding": 3, "is_polar": true, "nearest_neighbours_Å": {"Rh–Ge": 2.43, "Pd–Ge": 2.48}, "neighbours": {"Rh1": "6 Ge (1 at 2.43, 2 at 2.47 and 3 at 2.54 Å) and 4 Rh (2 at 2.87 and 2 at 3.09 Å)", "Rh2 and Rh3": "6 Ge at 2.47 to 2.61 Å, 2 Rh at 2.87 to 3.09 Å and 2 Pd at 2.87 to 3.09 Å", "Pd": "6 Ge at 2.48 to 2.64 Å and 4 Rh (1 at 2.87, 1 at 2.89 and 2 at 3.09 Å)", "Ge1 and Ge2": "4 Rh at 2.43 to 2.55 Å, 2 Pd at 2.54 to 2.61 Å and 2 Ge at 2.83 to 2.94 Å", "Ge3": "5 Rh (2 at 2.47, 2 at 2.59 and 1 at 2.61 Å), 1 Pd at 2.48 Å and 2 Ge at 2.83 Å", "Ge4": "5 Rh (1 at 2.47, 2 at 2.48 and 2 at 2.54 Å), 1 Pd at 2.64 Å and 2 Ge at 2.94 Å"}, "shortest_distances_of_other_pairs_Å": {"Pd–Pd": 3.43}, "lowest_mixture_of_other_formulas": [{"formula": "RhGe", "space_group": "Pnma", "share_of_atoms": 0.5, "formation_energy_eV_per_atom": -0.558, "structure_is_from": "the Materials Project"}, {"formula": "RhPdGe2", "space_group": "Pmc2_1", "share_of_atoms": 0.5, "formation_energy_eV_per_atom": -0.514, "structure_is_from": "OQMD"}], "energy_above_that_mixture_meV_per_atom": -9}, "notes_on_the_results": {"notes": ["The relaxed crystal is itself among the listed phases, one from OQMD.", "No lower state came from starting with parallel spins."]}, "run_times": {"relaxation_and_ground_state": ["The learned potential PET-MAD, first guess at the structure, which DFT may not use (8 atoms): 11 s on 4 vCPUs (AMD EPYC).", "r²SCAN single point, 4 runs (8 atoms): from 13 s (80 k-points, spin-polarised) to 27 s (240 k-points, spin-polarised, light settings) on 4 vCPUs (AMD EPYC), summing to 75 s.", "r²SCAN single point (8 atoms, 672 k-points): 11 s on 16 vCPUs (AMD EPYC).", "r²SCAN relaxation (8 atoms, 288 k-points, 7 steps): 14 s on 16 vCPUs (AMD EPYC).", "r²SCAN single point with band energies (8 atoms, 360 k-points, bands at 492 k-points): 16 s on 16 vCPUs (AMD EPYC).", "Together these used 17 vCPU-minutes."]}}